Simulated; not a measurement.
{"formula": "FeTiO3", "space_group": "R-3", "property": "relaxed structure and ground state", "method": {"name": "BLYP", "program": "dft", "in_general": "The crystal is relaxed with density functional theory in a plane-wave PAW code, using BLYP, a GGA functional, with spin. DFT starts from a learned potential's guess (PET-MAD or PET-OMat) where that lies near the starting structure, and from the starting structure too where the guess goes far. A few collinear magnetic orders are tried wherever a moment survives, and the relaxation keeps the starting symmetry unless such an order lowers it. All this is at 0 K, for perfectly ordered crystals, without zero-point energy, spin–orbit coupling, a Hubbard U or long-range dispersion forces.", "caveats": ["The ground state's runs didn't search the filling of the open d or f shell, so a state of lower energy, perhaps with a gap, may have been missed."]}, "caution": "Some of these results are doubtful; see the notes after them.", "structure": {"cell": {"a": 5.128, "c": 14.277}, "sites": [["Fe", "6c", 0, 0, 0.1483], ["Ti", "6c", 0, 0, 0.3535], ["O", "18f", 0.0148, 0.3652, 0.9208]], "relaxed_in": "BLYP", "starting_structure": "a measured one from the Crystallography Open Database", "before_relaxation": {"space_group": "R-3", "cell": {"a": 5.088, "c": 14.091}, "sites": [["Fe", "6c", 0, 0, 0.1446], ["Ti", "6c", 0, 0, 0.3536], ["O", "18f", 0.0162, 0.373, 0.9217]]}}, "values": {"volume_Å3_per_atom": 10.84, "density_g_per_cm3": 4.65, "formation_energy_eV_per_atom": -2.336, "band_gap_eV": 0.0, "magnetic_order": "ferromagnetic", "net_spin_moment_μB_per_formula_unit": 4.0, "largest_atomic_spin_moment_μB": 3.37}, "measured": ["Measured at an unlisted temperature: a = 5.088 Å and c = 14.091 Å (Yamanaka et al., Physics and Chemistry of Minerals, 2007; COD 9010912). The relaxed volume is 2.9% larger. In the measured cell, the relaxed fractional coordinates put every atom within 0.06 Å of its measured place."], "notes_on_the_results": {"notes": ["Relaxed FeTiO₃: space group R-3, 10 atoms in the primitive cell, 10.84 Å³ per atom, 4.65 g/cm³", "Neighbours: Fe has 6 O (3 at 2.08 and 3 at 2.19 Å) [FeO₆ octahedron, angles 78 to 99°]. Ti has 6 O (3 at 1.91 and 3 at 2.13 Å) [TiO₆ octahedron, uneven bonds, angles 81 to 102°]. O has 2 Ti at 1.91 and 2.13 Å and 2 Fe at 2.08 and 2.19 Å. The shortest Fe–Ti distance is 2.93 Å, Fe–Fe 3.01 Å and Ti–Ti 3.02 Å.", "Formation energy: −2.336 eV per atom, from ferromagnetic bcc Fe (space group Im-3m), hcp Ti (space group P6_3/mmc) and O₂ molecules.", "Magnetism: undecided, since the lowest states are too close to rank with confidence. One has opposed spins and no net moment, and the results here are for another, which is ferromagnetic, with a net moment of 4.00 μB per formula unit (μ₀M = 0.860 T). The moments within atomic spheres, whose radii are about 0.4 of each atom's shortest bond and so grow with it, are Fe 3.37, O 0.10 μB.", "This is the lowest state found from 14 collinear starts. On the structure relaxed from parallel spins, rougher runs with fewer k-points give the states these energies in meV per Fe, by the share of Fe–Fe pairs that are opposed: parallel, 0; none at 3.01 Å and half at 4.24 Å, +13.7; none at 3.01 Å and all at 4.24 Å, +31; 1/3 at 3.01 Å and none at 4.24 Å, +40; all at 3.01 Å and none at 4.24 Å, +215. With each relaxed and with the full k-points, the best other state lies 0.5 meV per Fe higher. The gap depends on the order: in BLYP and on the same k-points, the other state, with opposed spins and no net moment, has a gap of 0.22 eV. The list leaves out further states, from +40 up.", "The Fe ions lie on a symmetry axis with their d level partly filled. Uniform strains that split it led to no clearly lower state, but no run started from a Jahn–Teller distortion that alternates from ion to ion. So BLYP could have missed a gap that needs such a distortion, or an order of the orbitals or charges.", "Band gap (BLYP): none, so it is a metal. The density of states at the Fermi level, averaged over about 0.1 eV, is 0.57 per eV per atom. Its spin polarisation is 100%, in favour of the minority spin. It is a half-metal: the majority spin has a gap of 1.88 eV, with the Fermi level 1.00 eV above the gap's lower edge."]}, "run_times": {"this_calculation": ["BLYP single point, 12 runs: from 3 s (10 atoms, 196 k-points, light settings) to 55 s (10 atoms, 100 k-points, spin-polarised, light settings) on 4 vCPUs (AMD EPYC), summing to 2.5 min.", "BLYP single point, 7 runs (spin-polarised): from 5 s (20 atoms, 100 k-points, light settings) to 29 s (20 atoms, 400 k-points) on 16 vCPUs (AMD EPYC), summing to 89 s.", "BLYP relaxation, 2 runs (spin-polarised): 47 s (10 atoms, 432 k-points, 9 steps) and 1.8 min (20 atoms, 192 k-points, 11 steps) on 16 vCPUs (AMD EPYC).", "BLYP single point with band energies, 3 runs (10 atoms, 800 k-points, spin-polarised): from 7 s (bands at 17 k-points) to 24 s (bands at 391 k-points) on 16 vCPUs, summing to 38 s.", "Together these used 85 vCPU-minutes."]}}